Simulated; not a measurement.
{"material": "amorphous Lu₀.₇Al₀.₃O₁.₅ on GaN", "family": "amorphous insulators on GaN and silicon carbide", "design": {"channel": "GaN", "host": "Lu", "guest": "Al", "share": 0.3, "nitrogen": 0}, "what": "one periodic stack of amorphous Lu₀.₇Al₀.₃O₁.₅ and GaN(0001), with two interfaces", "formula": "Al13Ga120Lu31H18N120O75", "method": "Quenched from the melt with the learned potential PET-MAD, and partly relaxed in r²SCAN with the channel's inner planes held. The barriers use this stack's line-up, HSE06 edges for the channel, and dielectric-dependent PBE0 edges for the vibrating glass. The channel is two mirrored halves, whose backs are capped with hydrogen and face each other across a gap.", "check_against_measurements": {"summary": "Barriers for holes were compared with 18 photoemission values from three groups, mostly of simple oxides on GaN. A change of insulator within one group's values was 0.63 eV off, against 1.03 eV for predicting no change, but among the metal oxides alone it was hardly better than predicting no change. Barriers for electrons failed the same check (1.6 eV off, no better than no change), and oxynitrides, the interface's own dipole and the other properties are unchecked.", "properties": {"barrier for holes": {"bar": "missed, with an error in a change of 0.63 eV, where 0.5 was allowed and predicting no change gives 1.03", "least_change_taken_as_resolved": "0.65 eV"}}, "failed": {"barrier for electrons": "an error in a change of 1.63 eV, against a bar of 0.50 and 1.60 for predicting no change"}}, "known_limit": "Against 12 measured cases on GaN and SiC, ten of this method's conduction edges were within about 0.8 eV, as often high as low. MgO's was about 3 eV too low, and that of an oxide of Al and Ti 1.5 eV too high. So a change in the barrier for electrons between insulators was no better than predicting none.", "caveats": ["By our own rule, a cell is partly crystallised if its cations' strongest Bragg peak is over half a perfect crystal's. Glassy ones have 0.15 to 0.4 of it, and some lie between.", "The hybrid's gaps of these glasses can miss those of real films by about 2 eV either way. Silica's is 9.9 eV against a measured 8.9 (Afanas'ev and Stesmans, 2000), and MgO's barriers on GaN are 2.3 eV for holes and 0.1 for electrons, against a measured 1.2 and 2.8 (Supardan and colleagues, 2019)."], "quench_ps": 13.8, "partly_crystallised": false, "strongest_bragg_peak_of_the_cations": 0.284, "barriers_ev": {"electrons": 1.86, "holes": 1.123}, "r2scan_gap_at_one_k_point_ev": 1.931, "largest_force_left_ev_angstrom": 0.074, "structure_from_learned_potential": {"lattice_angstrom": [[9.567, 5.524, 0.0], [-9.567, 5.524, 0.0], [0.0, 0.0, 45.091]], "sites_fractional": [["Ga", 0.9988, 0.5019, 0.6193], ["Ga", 0.1643, 0.8332, 0.6178], ["Ga", 0.9967, 0.0031, 0.6215], ["Ga", 0.1621, 0.3348, 0.6238], ["Ga", 0.3283, 0.6689, 0.6226], ["Ga", 0.3298, 0.1665, 0.6216], ["Ga", 0.4926, 0.5, 0.6225], ["Ga", 0.6631, 0.8403, 0.6223], ["Ga", 0.4977, 0.001, 0.6218], ["Ga", 0.6634, 0.3348, 0.6227], ["Ga", 0.8286, 0.6698, 0.6229], ["Ga", 0.8306, 0.1699, 0.6195], ["N", 0.165, 0.6677, 0.6058], ["N", 0.3327, 0.0031, 0.607], ["N", 0.1654, 0.1699, 0.6084], ["N", 0.3277, 0.5004, 0.6089], ["N", 0.4948, 0.8341, 0.6079], ["N", 0.4963, 0.3352, 0.6086], ["N", 0.66, 0.6685, 0.6091], ["N", 0.8304, 0.0011, 0.607], ["N", 0.6623, 0.1689, 0.6078], ["N", 0.8287, 0.5023, 0.6081], ["N", 0.9959, 0.8354, 0.608], ["N", 0.9995, 0.3351, 0.607], ["Ga", 0.1671, 0.6664, 0.5634], ["Ga", 0.3342, 0.0011, 0.564], ["Ga", 0.1667, 0.1675, 0.5648], ["Ga", 0.3323, 0.4999, 0.5651], ["Ga", 0.4992, 0.8331, 0.5646], ["Ga", 0.4998, 0.3338, 0.5649], ["Ga", 0.6656, 0.6669, 0.5652], ["Ga", 0.8328, 0.9995, 0.5641], ["Ga", 0.6658, 0.1671, 0.5644], ["Ga", 0.8324, 0.5004, 0.5647], ["Ga", 0.9987, 0.8334, 0.5643], ["Ga", 0.0008, 0.3336, 0.5641], ["N", 0.0, 0.5, 0.5505], ["N", 0.1667, 0.8333, 0.5505], ["N", 0.0, 0.0, 0.5505], ["N", 0.1667, 0.3333, 0.5505], ["N", 0.3333, 0.6667, 0.5505], ["N", 0.3333, 0.1667, 0.5505], ["N", 0.5, 0.5, 0.5505], ["N", 0.6667, 0.8333, 0.5505], ["N", 0.5, 0.0, 0.5505], ["N", 0.6667, 0.3333, 0.5505], ["N", 0.8333, 0.6667, 0.5505], ["N", 0.8333, 0.1667, 0.5505], ["Ga", 0.0, 0.5, 0.5071], ["Ga", 0.1667, 0.8333, 0.5071], ["Ga", 0.0, 0.0, 0.5071], ["Ga", 0.1667, 0.3333, 0.5071], ["Ga", 0.3333, 0.6667, 0.5071], ["Ga", 0.3333, 0.1667, 0.5071], ["Ga", 0.5, 0.5, 0.5071], ["Ga", 0.6667, 0.8333, 0.5071], ["Ga", 0.5, 0.0, 0.5071], ["Ga", 0.6667, 0.3333, 0.5071], ["Ga", 0.8333, 0.6667, 0.5071], ["Ga", 0.8333, 0.1667, 0.5071], ["N", 0.1667, 0.6667, 0.4929], ["N", 0.3333, 1.0, 0.4929], ["N", 0.1667, 0.1667, 0.4929], ["N", 0.3333, 0.5, 0.4929], ["N", 0.5, 0.8333, 0.4929], ["N", 0.5, 0.3333, 0.4929], ["N", 0.6667, 0.6667, 0.4929], ["N", 0.8333, 1.0, 0.4929], ["N", 0.6667, 0.1667, 0.4929], ["N", 0.8333, 0.5, 0.4929], ["N", 0.0, 0.8333, 0.4929], ["N", 1.0, 0.3333, 0.4929], ["Ga", 0.1667, 0.6667, 0.4495], ["Ga", 0.3333, 1.0, 0.4495], ["Ga", 0.1667, 0.1667, 0.4495], ["Ga", 0.3333, 0.5, 0.4495], ["Ga", 0.5, 0.8333, 0.4495], ["Ga", 0.5, 0.3333, 0.4495], ["Ga", 0.6667, 0.6667, 0.4495], ["Ga", 0.8333, 1.0, 0.4495], ["Ga", 0.6667, 0.1667, 0.4495], ["Ga", 0.8333, 0.5, 0.4495], ["Ga", 0.0, 0.8333, 0.4495], ["Ga", 1.0, 0.3333, 0.4495], ["N", 0.0, 0.5, 0.4353], ["N", 0.1667, 0.8333, 0.4353], ["N", 0.0, 0.0, 0.4353], ["N", 0.1667, 0.3333, 0.4353], ["N", 0.3333, 0.6667, 0.4353], ["N", 0.3333, 0.1667, 0.4353], ["N", 0.5, 0.5, 0.4353], ["N", 0.6667, 0.8333, 0.4353], ["N", 0.5, 0.0, 0.4353], ["N", 0.6667, 0.3333, 0.4353], ["N", 0.8333, 0.6667, 0.4353], ["N", 0.8333, 0.1667, 0.4353], ["Ga", 0.0, 0.5, 0.3919], ["Ga", 0.1667, 0.8333, 0.3919], ["Ga", 0.0, 0.0, 0.3919], ["Ga", 0.1667, 0.3333, 0.3919], ["Ga", 0.3333, 0.6667, 0.3919], ["Ga", 0.3333, 0.1667, 0.3919], ["Ga", 0.5, 0.5, 0.3919], ["Ga", 0.6667, 0.8333, 0.3919], ["Ga", 0.5, 0.0, 0.3919], ["Ga", 0.6667, 0.3333, 0.3919], ["Ga", 0.8333, 0.6667, 0.3919], ["Ga", 0.8333, 0.1667, 0.3919], ["N", 0.1667, 0.6667, 0.3777], ["N", 0.3333, 1.0, 0.3777], ["N", 0.1667, 0.1667, 0.3777], ["N", 0.3333, 0.5, 0.3777], ["N", 0.5, 0.8333, 0.3777], ["N", 0.5, 0.3333, 0.3777], ["N", 0.6667, 0.6667, 0.3777], ["N", 0.8333, 1.0, 0.3777], ["N", 0.6667, 0.1667, 0.3777], ["N", 0.8333, 0.5, 0.3777], ["N", 0.0, 0.8333, 0.3777], ["N", 1.0, 0.3333, 0.3777], ["H", 0.3333, 1.0, 0.355], ["H", 0.1667, 0.1667, 0.355], ["H", 0.3333, 0.5, 0.355], ["H", 0.5, 0.8333, 0.355], ["H", 0.6667, 0.6667, 0.355], ["H", 0.6667, 0.1667, 0.355], ["H", 0.8333, 0.5, 0.355], ["H", 0.0, 0.8333, 0.355], ["H", 1.0, 0.3333, 0.355], ["Ga", 0.0065, 0.4987, 0.9978], ["Ga", 0.1725, 0.8301, 0.0015], ["Ga", 0.0014, 0.9969, 0.0087], ["Ga", 0.1705, 0.3324, 0.999], ["Ga", 0.3362, 0.6649, 0.0011], ["Ga", 0.3411, 0.1599, 0.9987], ["Ga", 0.5042, 0.4969, 0.998], ["Ga", 0.6654, 0.8295, 0.9991], ["Ga", 0.5087, 0.0017, 0.0025], ["Ga", 0.6704, 0.331, 0.9983], ["Ga", 0.8358, 0.6644, 0.9992], ["Ga", 0.8407, 0.1673, 0.9996], ["N", 0.168, 0.662, 0.0148], ["N", 0.3371, 0.9964, 0.0155], ["N", 0.172, 0.1646, 0.0127], ["N", 0.3383, 0.496, 0.0137], ["N", 0.5018, 0.8303, 0.0152], ["N", 0.5026, 0.3313, 0.0134], ["N", 0.6692, 0.6642, 0.0133], ["N", 0.8332, 0.9957, 0.0148], ["N", 0.6765, 0.1702, 0.0148], ["N", 0.8398, 0.5, 0.0128], ["N", 0.0026, 0.8299, 0.0144], ["N", 0.0057, 0.3335, 0.0141], ["Ga", 0.1664, 0.665, 0.0577], ["Ga", 0.334, 0.9999, 0.0581], ["Ga", 0.1699, 0.1691, 0.058], ["Ga", 0.3347, 0.4996, 0.0572], ["Ga", 0.4999, 0.8327, 0.058], ["Ga", 0.501, 0.3337, 0.0568], ["Ga", 0.6665, 0.666, 0.0569], ["Ga", 0.8307, 0.9995, 0.0585], ["Ga", 0.6683, 0.1682, 0.0577], ["Ga", 0.8344, 0.4993, 0.0566], ["Ga", 0.9999, 0.8304, 0.0587], ["Ga", 0.0007, 0.334, 0.0572], ["N", 0.0, 0.5, 0.0718], ["N", 0.1667, 0.8333, 0.0718], ["N", 0.0, 0.0, 0.0718], ["N", 0.1667, 0.3333, 0.0718], ["N", 0.3333, 0.6667, 0.0718], ["N", 0.3333, 0.1667, 0.0718], ["N", 0.5, 0.5, 0.0718], ["N", 0.6667, 0.8333, 0.0718], ["N", 0.5, 0.0, 0.0718], ["N", 0.6667, 0.3333, 0.0718], ["N", 0.8333, 0.6667, 0.0718], ["N", 0.8333, 0.1667, 0.0718], ["Ga", 0.0, 0.5, 0.1152], ["Ga", 0.1667, 0.8333, 0.1152], ["Ga", 0.0, 0.0, 0.1152], ["Ga", 0.1667, 0.3333, 0.1152], ["Ga", 0.3333, 0.6667, 0.1152], ["Ga", 0.3333, 0.1667, 0.1152], ["Ga", 0.5, 0.5, 0.1152], ["Ga", 0.6667, 0.8333, 0.1152], ["Ga", 0.5, 0.0, 0.1152], ["Ga", 0.6667, 0.3333, 0.1152], ["Ga", 0.8333, 0.6667, 0.1152], ["Ga", 0.8333, 0.1667, 0.1152], ["N", 0.1667, 0.6667, 0.1294], ["N", 0.3333, 1.0, 0.1294], ["N", 0.1667, 0.1667, 0.1294], ["N", 0.3333, 0.5, 0.1294], ["N", 0.5, 0.8333, 0.1294], ["N", 0.5, 0.3333, 0.1294], ["N", 0.6667, 0.6667, 0.1294], ["N", 0.8333, 1.0, 0.1294], ["N", 0.6667, 0.1667, 0.1294], ["N", 0.8333, 0.5, 0.1294], ["N", 0.0, 0.8333, 0.1294], ["N", 1.0, 0.3333, 0.1294], ["Ga", 0.1667, 0.6667, 0.1728], ["Ga", 0.3333, 1.0, 0.1728], ["Ga", 0.1667, 0.1667, 0.1728], ["Ga", 0.3333, 0.5, 0.1728], ["Ga", 0.5, 0.8333, 0.1728], ["Ga", 0.5, 0.3333, 0.1728], ["Ga", 0.6667, 0.6667, 0.1728], ["Ga", 0.8333, 1.0, 0.1728], ["Ga", 0.6667, 0.1667, 0.1728], ["Ga", 0.8333, 0.5, 0.1728], ["Ga", 0.0, 0.8333, 0.1728], ["Ga", 1.0, 0.3333, 0.1728], ["N", 0.0, 0.5, 0.187], ["N", 0.1667, 0.8333, 0.187], ["N", 0.0, 0.0, 0.187], ["N", 0.1667, 0.3333, 0.187], ["N", 0.3333, 0.6667, 0.187], ["N", 0.3333, 0.1667, 0.187], ["N", 0.5, 0.5, 0.187], ["N", 0.6667, 0.8333, 0.187], ["N", 0.5, 0.0, 0.187], ["N", 0.6667, 0.3333, 0.187], ["N", 0.8333, 0.6667, 0.187], ["N", 0.8333, 0.1667, 0.187], ["Ga", 0.0, 0.5, 0.2304], ["Ga", 0.1667, 0.8333, 0.2304], ["Ga", 0.0, 0.0, 0.2304], ["Ga", 0.1667, 0.3333, 0.2304], ["Ga", 0.3333, 0.6667, 0.2304], ["Ga", 0.3333, 0.1667, 0.2304], ["Ga", 0.5, 0.5, 0.2304], ["Ga", 0.6667, 0.8333, 0.2304], ["Ga", 0.5, 0.0, 0.2304], ["Ga", 0.6667, 0.3333, 0.2304], ["Ga", 0.8333, 0.6667, 0.2304], ["Ga", 0.8333, 0.1667, 0.2304], ["N", 0.1667, 0.6667, 0.2446], ["N", 0.3333, 1.0, 0.2446], ["N", 0.1667, 0.1667, 0.2446], ["N", 0.3333, 0.5, 0.2446], ["N", 0.5, 0.8333, 0.2446], ["N", 0.5, 0.3333, 0.2446], ["N", 0.6667, 0.6667, 0.2446], ["N", 0.8333, 1.0, 0.2446], ["N", 0.6667, 0.1667, 0.2446], ["N", 0.8333, 0.5, 0.2446], ["N", 0.0, 0.8333, 0.2446], ["N", 1.0, 0.3333, 0.2446], ["H", 0.3333, 1.0, 0.2672], ["H", 0.1667, 0.1667, 0.2672], ["H", 0.3333, 0.5, 0.2672], ["H", 0.5, 0.8333, 0.2672], ["H", 0.6667, 0.6667, 0.2672], ["H", 0.6667, 0.1667, 0.2672], ["H", 0.8333, 0.5, 0.2672], ["H", 0.0, 0.8333, 0.2672], ["H", 1.0, 0.3333, 0.2672], ["O", 0.0949, 0.2409, 0.8923], ["Al", 0.9827, 0.1681, 0.6766], ["O", 0.8942, 0.1183, 0.7105], ["Al", 0.5947, 0.1553, 0.8768], ["O", 0.2181, 0.3881, 0.7377], ["O", 0.6512, 0.8562, 0.663], ["O", 0.4737, 0.717, 0.8516], ["O", 0.9965, 0.8646, 0.8736], ["O", 0.1866, 0.8378, 0.6588], ["O", 0.6505, 0.8291, 0.959], ["O", 0.9233, 0.717, 0.757], ["O", 0.4797, 0.8603, 0.913], ["O", 0.5927, 0.9005, 0.7947], ["O", 0.2835, 0.5201, 0.9093], ["Lu", 0.8235, 0.6656, 0.8005], ["O", 0.8431, 0.6766, 0.9577], ["O", 0.6076, 0.0169, 0.8595], ["Lu", 0.8456, 0.5018, 0.6871], ["O", 0.2987, 0.6587, 0.663], ["Al", 0.935, 0.1819, 0.8058], ["O", 0.3542, 0.2927, 0.8919], ["O", 0.3826, 0.3194, 0.8016], ["O", 0.1263, 0.0176, 0.9235], ["O", 0.9251, 0.6192, 0.9031], ["O", 0.6736, 0.6911, 0.909], ["Lu", 0.7917, 0.3644, 0.8196], ["Lu", 0.4861, 0.75, 0.7606], ["O", 0.0226, 0.6979, 0.6998], ["O", 0.6087, 0.2626, 0.8465], ["Lu", 0.0168, 0.8839, 0.6936], ["O", 0.4883, 0.0035, 0.6635], ["O", 0.9253, 0.2915, 0.8338], ["Al", 0.3346, 0.5957, 0.8295], ["Lu", 0.6715, 0.0363, 0.6907], ["O", 0.3275, 0.9655, 0.8401], ["O", 0.0264, 0.4899, 0.9559], ["Lu", 0.3917, 0.8478, 0.8699], ["O", 0.7754, 0.7662, 0.837], ["O", 0.848, 0.0305, 0.9056], ["Lu", 0.4102, 0.4405, 0.7618], ["O", 0.2667, 0.0223, 0.7821], ["O", 0.0217, 0.8654, 0.8092], ["O", 0.7281, 0.2092, 0.9033], ["O", 0.5328, 0.016, 0.9628], ["Lu", 0.1248, 0.7323, 0.7412], ["O", 0.339, 0.1479, 0.6635], ["Lu", 0.7831, 0.6479, 0.8756], ["Al", 0.8607, 0.978, 0.7346], ["Al", 0.9626, 0.9252, 0.8407], ["O", 0.9992, 0.0239, 0.6626], ["O", 0.4719, 0.4902, 0.665], ["Al", 0.1503, 0.6677, 0.6781], ["O", 0.1719, 0.8208, 0.9611], ["O", 0.4746, 0.6111, 0.7211], ["O", 0.4551, 0.2833, 0.7349], ["O", 0.3223, 0.6405, 0.9607], ["O", 0.5236, 0.5039, 0.9554], ["O", 0.2084, 0.8182, 0.8968], ["Lu", 0.6372, 0.687, 0.6858], ["O", 0.0411, 0.0024, 0.7334], ["Lu", 0.4901, 0.3304, 0.6881], ["O", 0.9901, 0.4202, 0.892], ["Lu", 0.4894, 0.6847, 0.929], ["Lu", 0.4796, 0.2943, 0.9283], ["O", 0.1691, 0.3348, 0.9576], ["Lu", 0.6836, 0.3445, 0.7478], ["Lu", 0.0483, 0.4215, 0.7534], ["O", 0.6441, 0.6464, 0.7689], ["O", 0.3678, 0.5795, 0.7917], ["O", 0.6865, 0.5168, 0.7159], ["O", 0.1105, 0.2479, 0.7954], ["O", 0.8384, 0.1713, 0.6599], ["Lu", 0.2828, 0.4985, 0.6962], ["Al", 0.2367, 0.286, 0.8233], ["O", 0.8667, 0.1511, 0.9601], ["Lu", 0.0296, 0.1362, 0.9326], ["Al", 0.2612, 0.3805, 0.8863], ["Lu", 0.2239, 0.0482, 0.8805], ["O", 0.5669, 0.1665, 0.782], ["O", 0.8184, 0.6811, 0.6636], ["Lu", 0.0859, 0.0433, 0.7787], ["O", 0.0114, 0.5228, 0.6595], ["O", 0.3434, 0.842, 0.7615], ["Al", 0.1828, 0.4919, 0.9433], ["O", 0.808, 0.8079, 0.7159], ["O", 0.6613, 0.9183, 0.7324], ["Lu", 0.056, 0.6068, 0.871], ["O", 0.0901, 0.6038, 0.7781], ["O", 0.1416, 0.3184, 0.6657], ["O", 0.2687, 0.4268, 0.8471], ["O", 0.8799, 0.4135, 0.7264], ["Lu", 0.4299, 0.1624, 0.816], ["O", 0.2277, 0.6746, 0.838], ["O", 0.4404, 0.1021, 0.8986], ["Lu", 0.4002, 0.0581, 0.746], ["Lu", 0.031, 0.8013, 0.9282], ["Lu", 0.6642, 0.8831, 0.8358], ["Al", 0.6887, 0.5844, 0.9366], ["Lu", 0.6887, 0.0153, 0.9336], ["O", 0.6595, 0.3445, 0.6639], ["Lu", 0.9016, 0.2049, 0.8766], ["O", 0.2576, 0.949, 0.7106], ["O", 0.8636, 0.2651, 0.7801], ["O", 0.6074, 0.1336, 0.7252], ["Lu", 0.8417, 0.4136, 0.9254], ["Lu", 0.3576, 0.9511, 0.937], ["O", 0.1801, 0.1181, 0.8384], ["Al", 0.7617, 0.6648, 0.7406], ["O", 0.8762, 0.0346, 0.7731], ["O", 0.1779, 0.6018, 0.7144], ["O", 0.8964, 0.0435, 0.8337], ["O", 0.6756, 0.3478, 0.9583], ["Al", 0.3298, 0.9887, 0.6748], ["O", 0.731, 0.4563, 0.7866], ["O", 0.672, 0.4585, 0.9086], ["Lu", 0.2104, 0.8174, 0.805], ["O", 0.8827, 0.5698, 0.8402], ["O", 0.3586, 0.1389, 0.9592], ["Lu", 0.6888, 0.0716, 0.7657]]}, "structure_after_r2scan": {"lattice_angstrom": [[9.567, 5.524, 0.0], [-9.567, 5.524, 0.0], [0.0, 0.0, 45.091]], "sites_fractional": [["Ga", 0.0008, 0.5038, 0.6195], ["Ga", 0.166, 0.8347, 0.6183], ["Ga", 0.9981, 0.0047, 0.6221], ["Ga", 0.1638, 0.3366, 0.624], ["Ga", 0.3299, 0.6706, 0.6226], ["Ga", 0.3312, 0.168, 0.6216], ["Ga", 0.4945, 0.5026, 0.6229], ["Ga", 0.6647, 0.8418, 0.623], ["Ga", 0.4997, 0.0024, 0.6221], ["Ga", 0.6652, 0.3363, 0.6229], ["Ga", 0.8295, 0.671, 0.6231], ["Ga", 0.8322, 0.1711, 0.6199], ["N", 0.1667, 0.6698, 0.6058], ["N", 0.3344, 0.0044, 0.607], ["N", 0.1667, 0.1713, 0.6085], ["N", 0.3291, 0.5019, 0.6089], ["N", 0.4969, 0.8359, 0.608], ["N", 0.4979, 0.337, 0.6088], ["N", 0.6613, 0.6704, 0.609], ["N", 0.832, 0.0024, 0.6072], ["N", 0.664, 0.1702, 0.6079], ["N", 0.8304, 0.5035, 0.6081], ["N", 0.9978, 0.8372, 0.6083], ["N", 0.0009, 0.3367, 0.6071], ["Ga", 0.1673, 0.6668, 0.5636], ["Ga", 0.3344, 0.0011, 0.5641], ["Ga", 0.1667, 0.1677, 0.565], ["Ga", 0.3324, 0.5, 0.5653], ["Ga", 0.4995, 0.8334, 0.5649], ["Ga", 0.5, 0.3342, 0.5651], ["Ga", 0.6657, 0.6672, 0.5654], ["Ga", 0.8329, 0.9996, 0.5645], ["Ga", 0.666, 0.1672, 0.5646], ["Ga", 0.8326, 0.5005, 0.5649], ["Ga", 0.9989, 0.8337, 0.5647], ["Ga", 0.001, 0.3338, 0.5643], ["N", 0.0, 0.5, 0.5505], ["N", 0.1667, 0.8333, 0.5505], ["N", 0.0, 0.0, 0.5505], ["N", 0.1667, 0.3333, 0.5505], ["N", 0.3333, 0.6667, 0.5505], ["N", 0.3333, 0.1667, 0.5505], ["N", 0.5, 0.5, 0.5505], ["N", 0.6667, 0.8333, 0.5505], ["N", 0.5, 0.0, 0.5505], ["N", 0.6667, 0.3333, 0.5505], ["N", 0.8333, 0.6667, 0.5505], ["N", 0.8333, 0.1667, 0.5505], ["Ga", 0.0, 0.5, 0.5071], ["Ga", 0.1667, 0.8333, 0.5071], ["Ga", 0.0, 0.0, 0.5071], ["Ga", 0.1667, 0.3333, 0.5071], ["Ga", 0.3333, 0.6667, 0.5071], ["Ga", 0.3333, 0.1667, 0.5071], ["Ga", 0.5, 0.5, 0.5071], ["Ga", 0.6667, 0.8333, 0.5071], ["Ga", 0.5, 0.0, 0.5071], ["Ga", 0.6667, 0.3333, 0.5071], ["Ga", 0.8333, 0.6667, 0.5071], ["Ga", 0.8333, 0.1667, 0.5071], ["N", 0.1667, 0.6667, 0.4929], ["N", 0.3333, 1.0, 0.4929], ["N", 0.1667, 0.1667, 0.4929], ["N", 0.3333, 0.5, 0.4929], ["N", 0.5, 0.8333, 0.4929], ["N", 0.5, 0.3333, 0.4929], ["N", 0.6667, 0.6667, 0.4929], ["N", 0.8333, 1.0, 0.4929], ["N", 0.6667, 0.1667, 0.4929], ["N", 0.8333, 0.5, 0.4929], ["N", 0.0, 0.8333, 0.4929], ["N", 1.0, 0.3333, 0.4929], ["Ga", 0.1667, 0.6667, 0.4495], ["Ga", 0.3333, 1.0, 0.4495], ["Ga", 0.1667, 0.1667, 0.4495], ["Ga", 0.3333, 0.5, 0.4495], ["Ga", 0.5, 0.8333, 0.4495], ["Ga", 0.5, 0.3333, 0.4495], ["Ga", 0.6667, 0.6667, 0.4495], ["Ga", 0.8333, 1.0, 0.4495], ["Ga", 0.6667, 0.1667, 0.4495], ["Ga", 0.8333, 0.5, 0.4495], ["Ga", 0.0, 0.8333, 0.4495], ["Ga", 1.0, 0.3333, 0.4495], ["N", 0.0, 0.5, 0.4353], ["N", 0.1667, 0.8333, 0.4353], ["N", 0.0, 0.0, 0.4353], ["N", 0.1667, 0.3333, 0.4353], ["N", 0.3333, 0.6667, 0.4353], ["N", 0.3333, 0.1667, 0.4353], ["N", 0.5, 0.5, 0.4353], ["N", 0.6667, 0.8333, 0.4353], ["N", 0.5, 0.0, 0.4353], ["N", 0.6667, 0.3333, 0.4353], ["N", 0.8333, 0.6667, 0.4353], ["N", 0.8333, 0.1667, 0.4353], ["Ga", 0.0, 0.5, 0.3919], ["Ga", 0.1667, 0.8333, 0.3919], ["Ga", 0.0, 0.0, 0.3919], ["Ga", 0.1667, 0.3333, 0.3919], ["Ga", 0.3333, 0.6667, 0.3919], ["Ga", 0.3333, 0.1667, 0.3919], ["Ga", 0.5, 0.5, 0.3919], ["Ga", 0.6667, 0.8333, 0.3919], ["Ga", 0.5, 0.0, 0.3919], ["Ga", 0.6667, 0.3333, 0.3919], ["Ga", 0.8333, 0.6667, 0.3919], ["Ga", 0.8333, 0.1667, 0.3919], ["N", 0.1667, 0.6667, 0.3777], ["N", 0.3333, 1.0, 0.3777], ["N", 0.1667, 0.1667, 0.3777], ["N", 0.3333, 0.5, 0.3777], ["N", 0.5, 0.8333, 0.3777], ["N", 0.5, 0.3333, 0.3777], ["N", 0.6667, 0.6667, 0.3777], ["N", 0.8333, 1.0, 0.3777], ["N", 0.6667, 0.1667, 0.3777], ["N", 0.8333, 0.5, 0.3777], ["N", 0.0, 0.8333, 0.3777], ["N", 1.0, 0.3333, 0.3777], ["H", 0.3333, 1.0, 0.355], ["H", 0.1667, 0.1667, 0.355], ["H", 0.3333, 0.5, 0.355], ["H", 0.5, 0.8333, 0.355], ["H", 0.6667, 0.6667, 0.355], ["H", 0.6667, 0.1667, 0.355], ["H", 0.8333, 0.5, 0.355], ["H", 0.0, 0.8333, 0.355], ["H", 1.0, 0.3333, 0.355], ["Ga", 0.0043, 0.4985, 0.9985], ["Ga", 0.1686, 0.8286, 0.0], ["Ga", 1.0, 0.9962, 0.0078], ["Ga", 0.1689, 0.3339, 0.9991], ["Ga", 0.335, 0.665, 0.0008], ["Ga", 0.3375, 0.1567, 0.9997], ["Ga", 0.5034, 0.4969, 0.9987], ["Ga", 0.6632, 0.8279, 0.9985], ["Ga", 0.5048, 0.9996, 0.0026], ["Ga", 0.6686, 0.3288, 0.9999], ["Ga", 0.8348, 0.6638, 0.9983], ["Ga", 0.8381, 0.1666, 0.0004], ["N", 0.1671, 0.6625, 0.0146], ["N", 0.3332, 0.9924, 0.0159], ["N", 0.1698, 0.1651, 0.013], ["N", 0.3374, 0.4965, 0.0138], ["N", 0.5009, 0.8289, 0.0152], ["N", 0.5003, 0.33, 0.0139], ["N", 0.6691, 0.664, 0.0133], ["N", 0.8314, 0.9941, 0.0147], ["N", 0.6732, 0.1668, 0.0155], ["N", 0.8382, 0.5002, 0.0132], ["N", 0.0003, 0.829, 0.0141], ["N", 0.0041, 0.3333, 0.0145], ["Ga", 0.1665, 0.6656, 0.0574], ["Ga", 0.3333, 0.9988, 0.058], ["Ga", 0.1694, 0.1691, 0.0577], ["Ga", 0.3345, 0.4998, 0.057], ["Ga", 0.4998, 0.8324, 0.0577], ["Ga", 0.5005, 0.3337, 0.057], ["Ga", 0.6668, 0.6663, 0.0567], ["Ga", 0.8306, 0.9991, 0.0582], ["Ga", 0.6676, 0.1674, 0.0579], ["Ga", 0.8344, 0.4999, 0.0566], ["Ga", 0.9998, 0.8303, 0.0581], ["Ga", 0.0006, 0.3341, 0.0573], ["N", 0.0, 0.5, 0.0718], ["N", 0.1667, 0.8333, 0.0718], ["N", 0.0, 0.0, 0.0718], ["N", 0.1667, 0.3333, 0.0718], ["N", 0.3333, 0.6667, 0.0718], ["N", 0.3333, 0.1667, 0.0718], ["N", 0.5, 0.5, 0.0718], ["N", 0.6667, 0.8333, 0.0718], ["N", 0.5, 0.0, 0.0718], ["N", 0.6667, 0.3333, 0.0718], ["N", 0.8333, 0.6667, 0.0718], ["N", 0.8333, 0.1667, 0.0718], ["Ga", 0.0, 0.5, 0.1152], ["Ga", 0.1667, 0.8333, 0.1152], ["Ga", 0.0, 0.0, 0.1152], ["Ga", 0.1667, 0.3333, 0.1152], ["Ga", 0.3333, 0.6667, 0.1152], ["Ga", 0.3333, 0.1667, 0.1152], ["Ga", 0.5, 0.5, 0.1152], ["Ga", 0.6667, 0.8333, 0.1152], ["Ga", 0.5, 0.0, 0.1152], ["Ga", 0.6667, 0.3333, 0.1152], ["Ga", 0.8333, 0.6667, 0.1152], ["Ga", 0.8333, 0.1667, 0.1152], ["N", 0.1667, 0.6667, 0.1294], ["N", 0.3333, 1.0, 0.1294], ["N", 0.1667, 0.1667, 0.1294], ["N", 0.3333, 0.5, 0.1294], ["N", 0.5, 0.8333, 0.1294], ["N", 0.5, 0.3333, 0.1294], ["N", 0.6667, 0.6667, 0.1294], ["N", 0.8333, 1.0, 0.1294], ["N", 0.6667, 0.1667, 0.1294], ["N", 0.8333, 0.5, 0.1294], ["N", 0.0, 0.8333, 0.1294], ["N", 1.0, 0.3333, 0.1294], ["Ga", 0.1667, 0.6667, 0.1728], ["Ga", 0.3333, 1.0, 0.1728], ["Ga", 0.1667, 0.1667, 0.1728], ["Ga", 0.3333, 0.5, 0.1728], ["Ga", 0.5, 0.8333, 0.1728], ["Ga", 0.5, 0.3333, 0.1728], ["Ga", 0.6667, 0.6667, 0.1728], ["Ga", 0.8333, 1.0, 0.1728], ["Ga", 0.6667, 0.1667, 0.1728], ["Ga", 0.8333, 0.5, 0.1728], ["Ga", 0.0, 0.8333, 0.1728], ["Ga", 1.0, 0.3333, 0.1728], ["N", 0.0, 0.5, 0.187], ["N", 0.1667, 0.8333, 0.187], ["N", 0.0, 0.0, 0.187], ["N", 0.1667, 0.3333, 0.187], ["N", 0.3333, 0.6667, 0.187], ["N", 0.3333, 0.1667, 0.187], ["N", 0.5, 0.5, 0.187], ["N", 0.6667, 0.8333, 0.187], ["N", 0.5, 0.0, 0.187], ["N", 0.6667, 0.3333, 0.187], ["N", 0.8333, 0.6667, 0.187], ["N", 0.8333, 0.1667, 0.187], ["Ga", 0.0, 0.5, 0.2304], ["Ga", 0.1667, 0.8333, 0.2304], ["Ga", 0.0, 0.0, 0.2304], ["Ga", 0.1667, 0.3333, 0.2304], ["Ga", 0.3333, 0.6667, 0.2304], ["Ga", 0.3333, 0.1667, 0.2304], ["Ga", 0.5, 0.5, 0.2304], ["Ga", 0.6667, 0.8333, 0.2304], ["Ga", 0.5, 0.0, 0.2304], ["Ga", 0.6667, 0.3333, 0.2304], ["Ga", 0.8333, 0.6667, 0.2304], ["Ga", 0.8333, 0.1667, 0.2304], ["N", 0.1667, 0.6667, 0.2446], ["N", 0.3333, 1.0, 0.2446], ["N", 0.1667, 0.1667, 0.2446], ["N", 0.3333, 0.5, 0.2446], ["N", 0.5, 0.8333, 0.2446], ["N", 0.5, 0.3333, 0.2446], ["N", 0.6667, 0.6667, 0.2446], ["N", 0.8333, 1.0, 0.2446], ["N", 0.6667, 0.1667, 0.2446], ["N", 0.8333, 0.5, 0.2446], ["N", 0.0, 0.8333, 0.2446], ["N", 1.0, 0.3333, 0.2446], ["H", 0.3333, 1.0, 0.2672], ["H", 0.1667, 0.1667, 0.2672], ["H", 0.3333, 0.5, 0.2672], ["H", 0.5, 0.8333, 0.2672], ["H", 0.6667, 0.6667, 0.2672], ["H", 0.6667, 0.1667, 0.2672], ["H", 0.8333, 0.5, 0.2672], ["H", 0.0, 0.8333, 0.2672], ["H", 1.0, 0.3333, 0.2672], ["O", 0.101, 0.2275, 0.8902], ["Al", 0.9866, 0.1732, 0.677], ["O", 0.8985, 0.1253, 0.711], ["Al", 0.5882, 0.1531, 0.8778], ["O", 0.2231, 0.3935, 0.7371], ["O", 0.6555, 0.8588, 0.6636], ["O", 0.4715, 0.7169, 0.8519], ["O", 0.0268, 0.8976, 0.8771], ["O", 0.1912, 0.8425, 0.6592], ["O", 0.6468, 0.8219, 0.9583], ["O", 0.9429, 0.7446, 0.7596], ["O", 0.4795, 0.8598, 0.9127], ["O", 0.6001, 0.9011, 0.7958], ["O", 0.273, 0.5244, 0.9087], ["Lu", 0.8288, 0.6624, 0.8019], ["O", 0.8399, 0.6723, 0.9567], ["O", 0.6126, 0.0204, 0.8607], ["Lu", 0.8502, 0.5099, 0.687], ["O", 0.3021, 0.6634, 0.6627], ["Al", 0.9406, 0.1722, 0.8059], ["O", 0.3649, 0.3223, 0.8976], ["O", 0.4068, 0.3397, 0.8003], ["O", 0.1183, 0.0214, 0.9291], ["O", 0.9057, 0.6098, 0.8995], ["O", 0.6589, 0.6714, 0.9061], ["Lu", 0.7816, 0.346, 0.8174], ["Lu", 0.4895, 0.7557, 0.7611], ["O", 0.0275, 0.7048, 0.7006], ["O", 0.6088, 0.2735, 0.8493], ["Lu", 0.0297, 0.8967, 0.6949], ["O", 0.4932, 0.0082, 0.6637], ["O", 0.9134, 0.2723, 0.8337], ["Al", 0.3347, 0.5981, 0.8291], ["Lu", 0.6756, 0.0398, 0.6916], ["O", 0.3461, 0.9598, 0.8373], ["O", 0.0211, 0.4904, 0.957], ["Lu", 0.3839, 0.8425, 0.8698], ["O", 0.771, 0.7479, 0.8413], ["O", 0.8448, 0.0295, 0.9067], ["Lu", 0.4194, 0.4467, 0.7603], ["O", 0.2675, 0.0245, 0.7829], ["O", 0.0265, 0.8575, 0.8143], ["O", 0.7214, 0.2057, 0.9045], ["O", 0.5211, 0.0038, 0.9631], ["Lu", 0.1365, 0.7387, 0.7416], ["O", 0.3417, 0.1506, 0.6633], ["Lu", 0.7302, 0.572, 0.8732], ["Al", 0.8671, 0.9851, 0.7349], ["Al", 0.947, 0.8982, 0.8449], ["O", 0.0028, 0.0285, 0.663], ["O", 0.4758, 0.4957, 0.6652], ["Al", 0.1547, 0.6731, 0.6783], ["O", 0.1584, 0.816, 0.96], ["O", 0.4805, 0.6159, 0.7217], ["O", 0.4621, 0.2895, 0.7342], ["O", 0.3201, 0.6412, 0.9605], ["O", 0.5235, 0.5019, 0.9566], ["O", 0.1978, 0.7875, 0.8981], ["Lu", 0.6449, 0.692, 0.6872], ["O", 0.0491, 0.0151, 0.7335], ["Lu", 0.4918, 0.3333, 0.6876], ["O", 0.9901, 0.4097, 0.895], ["Lu", 0.4843, 0.681, 0.9275], ["Lu", 0.4763, 0.2911, 0.9326], ["O", 0.1651, 0.3398, 0.9578], ["Lu", 0.689, 0.35, 0.7464], ["Lu", 0.0491, 0.4214, 0.7523], ["O", 0.6564, 0.6495, 0.7701], ["O", 0.3719, 0.5837, 0.7916], ["O", 0.699, 0.528, 0.7173], ["O", 0.1171, 0.2333, 0.797], ["O", 0.8412, 0.1738, 0.6601], ["Lu", 0.2893, 0.5051, 0.6962], ["Al", 0.2587, 0.2999, 0.8216], ["O", 0.86, 0.1502, 0.961], ["Lu", 0.0241, 0.1404, 0.9338], ["Al", 0.258, 0.3877, 0.8861], ["Lu", 0.2211, 0.0929, 0.8849], ["O", 0.5812, 0.18, 0.7839], ["O", 0.8181, 0.6804, 0.6635], ["Lu", 0.0754, 0.0225, 0.7799], ["O", 0.0155, 0.5301, 0.6594], ["O", 0.3532, 0.8511, 0.7616], ["Al", 0.1763, 0.4961, 0.9429], ["O", 0.8185, 0.8151, 0.7166], ["O", 0.6679, 0.9224, 0.7326], ["Lu", 0.0504, 0.5937, 0.8715], ["O", 0.0986, 0.6049, 0.7771], ["O", 0.1451, 0.3231, 0.6657], ["O", 0.2725, 0.431, 0.8468], ["O", 0.8841, 0.4155, 0.7251], ["Lu", 0.4276, 0.1631, 0.8179], ["O", 0.222, 0.6681, 0.8382], ["O", 0.4287, 0.0998, 0.8987], ["Lu", 0.4045, 0.0667, 0.7469], ["Lu", 0.0232, 0.8015, 0.9234], ["Lu", 0.6652, 0.8814, 0.8375], ["Al", 0.6846, 0.5854, 0.9362], ["Lu", 0.682, 0.0137, 0.9338], ["O", 0.6624, 0.3487, 0.664], ["Lu", 0.8963, 0.1983, 0.8773], ["O", 0.2662, 0.9585, 0.7109], ["O", 0.8753, 0.2633, 0.7796], ["O", 0.6093, 0.1342, 0.7262], ["Lu", 0.8361, 0.4079, 0.927], ["Lu", 0.3469, 0.939, 0.9364], ["O", 0.2454, 0.1569, 0.8404], ["Al", 0.7779, 0.6763, 0.742], ["O", 0.8773, 0.031, 0.774], ["O", 0.1861, 0.61, 0.7139], ["O", 0.9032, 0.0299, 0.8345], ["O", 0.6719, 0.3335, 0.9601], ["Al", 0.3353, 0.9932, 0.675], ["O", 0.7578, 0.4652, 0.7842], ["O", 0.6643, 0.4434, 0.9121], ["Lu", 0.2129, 0.8176, 0.8058], ["O", 0.8732, 0.5498, 0.8399], ["O", 0.3534, 0.1286, 0.961], ["Lu", 0.6918, 0.0736, 0.7666]]}, "definitions": "The barrier for holes is the channel's valence edge less the insulator's, and that for electrons is the insulator's conduction edge less the channel's. By our own rule, the glass's valence edge passes over one filled level for every 20 anions, which in oxides usually puts it 0.2 to 0.7 eV under the highest, and with nitrogen can put it further. Its conduction edge passes over up to as many empty levels that are spread over fewer than ten atoms.", "run_times": ["r²SCAN and HSE06 on the channel's crystal (4 atoms): 11 s on 16 vCPUs (Intel Xeon).", "melt, quench and vibrations of the glass with PET-MAD, 6 runs (100 atoms): 756 to 827 s each on 4 vCPUs (Intel Xeon).", "r²SCAN relaxation of the glass in the DFT code, 6 runs (100 atoms): 204 to 992 s each on 16 vCPUs (AMD EPYC, Intel Xeon).", "levels of the glass in the DFT code, once with HSE06 and twice with dielectric-dependent PBE0, 6 runs (100 atoms): 397 to 577 s each on 16 vCPUs (AMD EPYC).", "melt and quench of the insulator on the channel with PET-MAD, 10 runs (287 atoms): 1,180 to 1,779 s each on 16 vCPUs (AMD EPYC).", "r²SCAN relaxation of the stack in the DFT code, 10 runs (377 atoms): 473 to 991 s each on 16 vCPUs (Intel Xeon)."]}